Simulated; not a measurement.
{"subject": "Diffusion of one Hf adatom at a B step (with a triangular microfacet) of Pt(111)", "series": ["Adatoms at a B step (with a triangular microfacet) of Pt(111), in which the adatom changes", "Hf adatoms at a B step (with a triangular microfacet) of metals' close-packed faces, in which the substrate's metal changes"], "substrate": "The cell has Pt₉₆ and one adatom, in 11.08 × 13.00 Å at 90°, and is 25.1 Å high. It was cut from the fcc crystal (a = 3.918 Å in PBEsol), with close-packed rows along x, and its lowest 48 atoms are held. The slab is the vicinal (3 3 2) face, whose straight steps have no kinks and lie only five or six rows apart. The clean slab was relaxed in each semilocal method, also from one random shake, which found nothing lower by over 0.02 eV. No other reconstruction was tried, whatever the real face does.", "method": {"PBEsol": "Plane-wave PAW in the DFT code, with a cutoff of 420 eV (the middle of a smooth one), 3 × 3 k-points centred on Γ, Gaussian smearing of 0.15 eV extrapolated to zero, and a dipole correction. Sites and saddles were run without spin, unless a test of each found a lower magnetic state. Each site and saddle is converged to 0.03 eV/Å on DFT's own forces, and each saddle's DFT curvature along its path is negative or nearly zero, unless a doubt says otherwise. Forces had an SCF tolerance of 1e-6 eV an atom, which is looser than the default. Each energy had the default, and the program's search for lower electronic states. In a magnetic slab that search keeps the order of the slab's moments.", "r²SCAN+rVV10": "Converged in the same way at its own lattice constant (+0.2%), with a cutoff of 570 eV. PBEsol's points didn't give its barriers, so it had a search of its own, from those paths.", "RPBE": "Converged in the same way at its own lattice constant (+1.9%), with a cutoff of 420 eV. PBEsol's points didn't give its barriers, so it had a search of its own, from those paths.", "search": "The learned potential PET-MAD-S v1.6.0 and then PET-OMAD-S v1.0.0, corrected to this case's 34 PBEsol points, proposed the structures. From 18 unlike places it found 4 sites and traced 4 paths between sites, and 2 exchanges with one surface atom, of which DFT followed the lowest if it came within about 0.6 eV of the hops. Every energy here is DFT's, but which sites a saddle joins, and the stability of each point in other directions, rest on that corrected potential.", "left_out": "The energies have no zero-point or thermal part, and no spin–orbit coupling. The cell is neutral, and the surface has no defects but those named."}, "known_errors": ["Against 5 measured barriers along steps, r²SCAN+rVV10's median error is 35% (0.27 eV), and against 10 measured Ehrlich–Schwoebel barriers it is 0.15 eV (120% of their mean size), with 0.68 eV the worst. PBEsol's are 39% and 136%, and RPBE's 30% and 98%. Always guessing the median measured value would err by 18% and 0.05 eV (44%), so both miss our marks. It was noticed afterwards that one measured descent probably counts from a trap at the step's brink. Counted so, r²SCAN+rVV10's median error falls to 0.10 eV (85%), which still misses. Real steps have kinks, at which descent can be easier. On flat faces, mostly of metals, r²SCAN+rVV10's barriers have a median error of 26% against 87 measurements, which misses our mark of 20%.", "Against 26 measured adsorption energies of metal atoms, nearly all on metals, r²SCAN+rVV10's median error is 26% (0.53 eV; always guessing the measured median gives 15%), and it binds too strongly in 21. That misses our mark of 10%.", "A harder search from other starts, begun on another potential, was made for 7 random cases of this sort (1 slower one had not ended, and may do worse). It changed none of 27 barriers by over 0.03 eV, and 1 more had a value in only one of the searches. Rearranged structures are only met by chance, and it met one over 0.1 eV below the usual search's lowest in none of those cases.", "In 4 random cases at steps, one more layer with a finer k-mesh and more vacuum changed barriers by a mean of 0.02 eV (4% of their mean size) and at most 0.05 eV, and adsorption energies by a mean of 0.01 eV (1% or less of their mean size) and at most 0.01 eV. It changed one case's Ehrlich–Schwoebel barriers by more, from +0.09 to -0.06 eV by a hop, and from -0.07 to -0.16 by exchange. Wider terraces weren't tried. "], "meanings": "An adsorption energy is from the clean slab and the free atom, and is negative where the atom binds. The terrace's hop runs along the step, between the first and second rows behind the edge's own. A barrier for descending counts from the lowest site at the brink, or from the terrace's if the brink has none. An Ehrlich–Schwoebel barrier is the descent's saddle less that of the terrace's hop. In an exchange the adatom takes the place of an atom of the edge, and pushes it out to the step's foot. Exchange on the terrace and along the foot isn't covered, though on some (100) faces it is the terrace's easier move.", "doubts": ["Some of these results are doubtful; see the notes after them."], "energies_eV": {"barrier for hopping on the terrace": {"PBEsol": 0.186, "r²SCAN+rVV10": 0.175, "RPBE": 0.168}, "barrier for hopping along the step's foot": {"PBEsol": 0.655, "r²SCAN+rVV10": 0.667}, "barrier for descending by a hop": {"PBEsol": 0.761, "r²SCAN+rVV10": 0.82, "RPBE": 0.728}, "Ehrlich–Schwoebel barrier, by a hop": {"PBEsol": 0.94, "r²SCAN+rVV10": 1.083, "RPBE": 0.942}, "barrier for descending by exchange": {"PBEsol": 0.078, "r²SCAN+rVV10": 0.05, "RPBE": 0.06}, "Ehrlich–Schwoebel barrier, by exchange": {"PBEsol": 0.257, "r²SCAN+rVV10": 0.314, "RPBE": 0.274}, "energy at the step's foot, from the terrace": {"PBEsol": -1.233, "r²SCAN+rVV10": -1.258, "RPBE": -1.016}, "adsorption energy at the step's foot": {"PBEsol": -9.815, "r²SCAN+rVV10": -9.638, "RPBE": -8.386}, "adsorption energy in the rearranged structure": {"PBEsol": -10.075}}, "not_found": ["RPBE has no barrier for hopping along the step's foot, as it didn't converge on a saddle at the top of the path."], "agreement_between_methods": ["The barrier for hopping along the step's foot spans 0.012 eV among these 2 methods, or 2% of their mean size.", "The adsorption energy at the step's foot spans 1.429 eV among these 3 methods, or 15% of their mean size.", "Of descent by a hop and descent by exchange, descent by exchange is lower in PBEsol, r²SCAN+rVV10 and RPBE.", "They agree on the sign of each energy that more than one of them gives."], "rates_per_second": {"about": "At 25, 100, 250 and 400 °C, for crossing one copy of that saddle from the site that its barrier counts from, by transition-state theory with no tunnelling or recrossing. Every method takes PBEsol's prefactors, which treat the adatom alone, on a held slab, as a quantum harmonic oscillator. The prefactors haven't been checked against measurements, and an error of 0.1 eV in a barrier changes a rate 49-fold at 25 °C and 5.6-fold at 400 °C.", "hopping on the terrace": {"prefactor": "2.2e12, 2.2e12, 2.2e12, 2.2e12 (from vibrations of 2.5, 3.1 and 5.6 THz at the site, and 3.6 and 5.5 THz across the saddle)", "note": "The barrier is under 3 kT from 400 °C in RPBE. The motion is then no longer by separate hops, and the rate is only a scale.", "PBEsol": "1.6e9, 6.8e9, 3.6e10, 9.0e10", "r²SCAN+rVV10": "2.4e9, 9.6e9, 4.6e10, 1.1e11", "RPBE": "3.2e9, 1.2e10, 5.3e10, 1.2e11", "fastest_over_slowest": "2, 1.8, 1.5, 1.4"}, "hopping along the step's foot": {"prefactor": "1.6e12, 1.6e12, 1.6e12, 1.6e12 (from vibrations of 2.2, 3.0 and 4.7 THz at the site, and 4.3 and 4.6 THz across the saddle)", "PBEsol": "1.3e1, 2.2e3, 7.7e5, 2.0e7", "r²SCAN+rVV10": "8.4e0, 1.5e3, 5.9e5, 1.6e7", "fastest_over_slowest": "1.6, 1.5, 1.3, 1.2"}, "descending by a hop": {"prefactor": "1.8e12, 1.8e12, 1.8e12, 1.8e12 (from vibrations of 2.5, 2.8 and 5.4 THz at the site, and 4.1 and 5.1 THz across the saddle)", "PBEsol": "2.4e-1, 9.4e1, 8.3e4, 3.6e6", "r²SCAN+rVV10": "2.5e-2, 1.5e1, 2.3e4, 1.3e6", "RPBE": "8.8e-1, 2.6e2, 1.7e5, 6.3e6", "fastest_over_slowest": "36, 17, 7.7, 4.9"}, "descending by exchange": {"prefactor": "2.2e12, 2.2e12, 2.2e12, 2.2e12 (assumed to be that for hopping on the terrace, so these rates may be tenfold off or more)", "note": "The barrier is under 3 kT from 25 °C in r²SCAN+rVV10 and RPBE, and from 100 °C in PBEsol. The motion is then no longer by separate hops, and the rate is only a scale.", "PBEsol": "1.1e11, 2.0e11, 3.9e11, 5.8e11", "r²SCAN+rVV10": "3.2e11, 4.7e11, 7.3e11, 9.4e11", "RPBE": "2.2e11, 3.4e11, 5.9e11, 7.9e11", "fastest_over_slowest": "3, 2.4, 1.9, 1.6"}}, "sites_and_saddles_in_PBEsol": {"terrace site": {"nearest_neighbours_A": "2 Pt at 2.43, 1 Pt at 2.46", "distance_beyond_the_edge's_row_A": -3.99, "height_over_the_edge's_row_A": 1.99, "most_displaced_atom_of_the_slab": "Pt, by 0.17 Å", "adatom's_Bader_charge_e": 1.52, "adatom's_Hirshfeld_moment_muB": 0.0, "change_in_the_work_function_eV": -1.06, "atoms_around_the_adatom_A": "Hf 0.00 0.00 0.00; Pt 1.52 -0.35 -1.87; Pt -1.52 -0.34 -1.87; Pt 0.00 2.04 -1.38; Pt 0.00 -2.59 -2.24; Pt 2.81 2.00 -1.50; Pt -2.81 2.00 -1.50; Pt 0.00 0.94 -3.98"}, "saddle on the terrace": {"energy_over_the_terrace_site_eV": 0.186, "nearest_neighbours_A": "1 Pt at 2.39, 1 Pt at 2.41, 1 Pt at 2.65", "distance_beyond_the_edge's_row_A": -3.32, "height_over_the_edge's_row_A": 1.96, "most_displaced_atom_of_the_slab": "Pt, by 0.31 Å", "adatom's_Bader_charge_e": 1.53, "adatom's_Hirshfeld_moment_muB": 0.0, "change_in_the_work_function_eV": -1.03, "adatom's_rough_share_of_the_motion_along_the_path": 0.83, "atoms_around_the_adatom_A": "Hf 0.00 0.00 0.00; Pt -0.94 1.53 -1.58; Pt 0.70 -1.09 -2.03; Pt 1.91 1.25 -1.33; Pt -2.12 -0.95 -1.81; Pt 0.61 3.67 -1.35; Pt 3.42 -0.98 -2.00; Pt -0.79 -3.28 -2.41; Pt -0.79 0.28 -4.07; Pt -3.63 1.36 -1.60"}, "site at the brink": {"energy_over_the_terrace_site_eV": 0.364, "nearest_neighbours_A": "2 Pt at 2.44, 1 Pt at 2.47", "distance_beyond_the_edge's_row_A": -0.53, "height_over_the_edge's_row_A": 1.96, "most_displaced_atom_of_the_slab": "Pt, by 0.19 Å", "adatom's_Bader_charge_e": 1.42, "adatom's_Hirshfeld_moment_muB": 0.0, "change_in_the_work_function_eV": -1.08, "atoms_around_the_adatom_A": "Hf 0.00 0.00 0.00; Pt 1.50 0.91 -1.70; Pt -1.50 0.91 -1.70; Pt 0.00 -1.49 -1.97; Pt -2.79 -1.43 -2.08; Pt 2.79 -1.43 -2.08"}, "saddle of the descent by a hop": {"energy_over_the_terrace_site_eV": 1.125, "nearest_neighbours_A": "2 Pt at 2.35", "distance_beyond_the_edge's_row_A": 0.88, "height_over_the_edge's_row_A": 1.51, "most_displaced_atom_of_the_slab": "Pt, by 0.25 Å", "adatom's_Bader_charge_e": 1.34, "adatom's_Hirshfeld_moment_muB": 0.0, "change_in_the_work_function_eV": -1.03, "adatom's_rough_share_of_the_motion_along_the_path": 0.86, "atoms_around_the_adatom_A": "Hf 0.00 0.00 0.00; Pt 1.63 -0.56 -1.60; Pt -1.63 -0.56 -1.60; Pt 0.00 -2.76 -1.85; Pt 0.00 0.92 -3.24; Pt 2.82 -2.90 -1.91; Pt -2.82 -2.90 -1.91"}, "saddle of the descent by exchange": {"energy_over_the_terrace_site_eV": 0.443, "nearest_neighbours_A": "1 Pt at 2.40, 1 Pt at 2.42, 1 Pt at 2.56", "distance_beyond_the_edge's_row_A": -0.78, "height_over_the_edge's_row_A": 1.89, "most_displaced_atom_of_the_slab": "Pt, by 0.34 Å", "adatom's_Bader_charge_e": 1.46, "adatom's_Hirshfeld_moment_muB": 0.0, "change_in_the_work_function_eV": -1.02, "adatom's_rough_share_of_the_motion_along_the_path": 0.59, "atoms_around_the_adatom_A": "Hf 0.00 0.00 0.00; Pt -1.16 1.36 -1.60; Pt 0.50 -1.30 -1.98; Pt 1.78 1.06 -1.52; Pt -2.29 -1.14 -1.88; Pt 3.23 -1.21 -1.98; Pt -0.96 0.19 -4.06"}, "site at the step's foot": {"energy_over_the_terrace_site_eV": -1.233, "nearest_neighbours_A": "1 Pt at 2.55, 2 Pt at 2.61, 2 Pt at 2.67", "distance_beyond_the_edge's_row_A": 2.45, "height_over_the_edge's_row_A": 0.03, "most_displaced_atom_of_the_slab": "Pt, by 0.20 Å", "adatom's_Bader_charge_e": 1.66, "adatom's_Hirshfeld_moment_muB": 0.0, "change_in_the_work_function_eV": -0.51, "atoms_around_the_adatom_A": "Hf 0.00 0.00 0.00; Pt 0.00 -0.91 -2.38; Pt 1.40 1.43 -1.68; Pt -1.40 1.43 -1.68; Pt 1.40 -2.24 -0.39; Pt -1.40 -2.24 -0.39; Pt 2.80 -0.84 -2.23; Pt -2.80 -0.84 -2.23; Pt 0.00 3.76 -1.47"}, "saddle along the step's foot": {"energy_over_the_terrace_site_eV": -0.578, "nearest_neighbours_A": "2 Pt at 2.46, 2 Pt at 2.60", "distance_beyond_the_edge's_row_A": 2.28, "height_over_the_edge's_row_A": -0.07, "most_displaced_atom_of_the_slab": "Pt, by 0.32 Å", "adatom's_Bader_charge_e": 1.64, "adatom's_Hirshfeld_moment_muB": 0.0, "change_in_the_work_function_eV": -0.51, "adatom's_rough_share_of_the_motion_along_the_path": 0.72, "atoms_around_the_adatom_A": "Hf 0.00 0.00 0.00; Pt 0.00 -2.46 -0.08; Pt 0.00 1.71 -1.77; Pt -1.41 -0.76 -2.05; Pt 1.41 -0.76 -2.04; Pt -2.78 -2.27 -0.26; Pt 2.78 -2.27 -0.26; Pt -2.78 1.58 -1.71; Pt 2.78 1.58 -1.71; Pt 0.00 -3.19 -2.70"}, "rearranged structure": {"energy_over_the_terrace_site_eV": -1.493, "nearest_neighbours_A": "1 Pt at 2.61, 1 Pt at 2.67, 1 Pt at 2.68, 2 Pt at 2.79, 1 Pt at 2.80, 1 Pt at 2.82, 1 Pt at 2.84", "distance_beyond_the_edge's_row_A": 0.23, "height_over_the_edge's_row_A": 0.1, "most_displaced_atom_of_the_slab": "Pt, by 2.80 Å, with its neighbours 1 Pt at 2.60, 1 Hf at 2.61, 1 Pt at 2.68, 1 Pt at 2.73 Å", "adatom's_Bader_charge_e": 1.79, "adatom's_Hirshfeld_moment_muB": 0.0, "change_in_the_work_function_eV": -0.23, "atoms_around_the_adatom_A": "Hf 0.00 0.00 0.00; Pt 1.47 2.13 0.36; Pt -1.38 1.30 -1.88; Pt -0.01 -1.12 -2.43; Pt 1.40 1.23 -2.08; Pt 1.39 -2.39 -0.41; Pt -2.79 -0.18 -0.11; Pt -1.37 -2.43 -0.41; Pt 2.84 -0.14 -0.07; Pt 0.02 3.61 -1.42; Pt -2.76 -1.13 -2.55; Pt 2.81 -1.15 -2.53"}}, "clean_surface": {"work_function_eV": {"PBEsol": 5.6, "r²SCAN+rVV10": 5.59, "RPBE": 5.34}, "largest_Hirshfeld_moment_of_an_atom_muB": {"PBEsol": 0.0, "r²SCAN+rVV10": 0.35, "RPBE": 0.0}}, "free_atom": {"moment_muB": {"PBEsol": 2.0, "r²SCAN+rVV10": 2.0, "RPBE": 2.0}}, "notes_on_the_results": {"doubts": ["The search met a structure in which the atom has gone beneath the surface, or displaced or reacted with its atoms, and which is 0.26 eV lower in PBEsol, 0.34 eV lower in r²SCAN+rVV10 and 0.43 eV lower in RPBE. So any barriers are those of a metastable adatom. In PBEsol that structure is the exchange's end.", "For the site at the brink, saddle of the descent by exchange, rearranged structure and clean slab, the program warned in RPBE that it couldn't rule out a lower magnetic state.", "The clean slab is magnetic in r²SCAN+rVV10 (up to 0.35 μB on an atom), but not in PBEsol and RPBE. That magnetism may be an error of the functional, which its values then carry."]}, "run_times": ["r²SCAN+rVV10 relaxation of a bulk metal in the DFT code (1 atoms): 10 s on 8 vCPUs (AMD EPYC).", "r²SCAN+rVV10 relaxation of a clean slab (96 atoms): 3,255 s on 16 vCPUs (AMD EPYC).", "PBEsol relaxation of a bulk metal in the DFT code (1 atoms): 7 s on 8 vCPUs (AMD EPYC).", "PBEsol relaxation of a clean slab, 2 runs (96 atoms): 137 to 415 s each on 16 vCPUs (AMD EPYC).", "search for sites and paths on the learned potential PET-MAD-S v1.6.0 (97 atoms): 541 s on 8 vCPUs (AMD EPYC).", "PBEsol single points that steer the search in the DFT code, 7 runs (97 atoms): 12 to 20 s each on one H100.", "search for sites and paths on the learned potential PET-OMAD-S v1.0.0, corrected to the DFT points so far, 11 runs (97 atoms): 146 to 450 s each on 8 vCPUs (AMD EPYC, Intel Xeon).", "PBEsol points that settle a minimum, and its search for lower states, in the DFT code, 4 runs (97 atoms): 36 to 39 s each on one H100.", "PBEsol points that settle a saddle, and its search for lower states, in the DFT code, 4 runs (97 atoms): 41 to 51 s each on one H100.", "PBEsol single point of a clean slab, with the search for lower states, in the DFT code (96 atoms): 382 s on 16 vCPUs (AMD EPYC).", "PBEsol states of a free atom in the DFT code (1 atoms): 22 s on 8 vCPUs (AMD EPYC).", "PBEsol single points for the adatom's vibrations in the DFT code, 6 runs (97 atoms): 23 to 41 s each on one H100.", "r²SCAN+rVV10 single point of a clean slab, with the search for lower states, in the DFT code (96 atoms): 2,962 s on 16 vCPUs (AMD EPYC).", "r²SCAN+rVV10 states of a free atom in the DFT code (1 atoms): 61 s on 8 vCPUs (AMD EPYC).", "r²SCAN+rVV10 points that settle a minimum, and its search for lower states, in the DFT code, 4 runs (97 atoms): 76 to 167 s each on one H100.", "r²SCAN+rVV10 points that settle a saddle, and its search for lower states, in the DFT code, 4 runs (97 atoms): 96 to 165 s each on one H100.", "r²SCAN+rVV10 single points that steer the search in the DFT code, 2 runs (97 atoms): 61 to 75 s each on one H100.", "RPBE relaxation of a bulk metal in the DFT code (1 atoms): 8 s on 8 vCPUs (AMD EPYC).", "RPBE relaxation of a clean slab, 2 runs (96 atoms): 187 to 917 s each on 16 vCPUs (AMD EPYC).", "RPBE single point of a clean slab, with the search for lower states, in the DFT code (96 atoms): 1,098 s on 16 vCPUs (AMD EPYC).", "RPBE states of a free atom in the DFT code (1 atoms): 27 s on 8 vCPUs (AMD EPYC).", "RPBE points that settle a minimum, and its search for lower states, in the DFT code, 4 runs (97 atoms): 42 to 69 s each on one H100.", "RPBE points that settle a saddle, and its search for lower states, in the DFT code, 7 runs (97 atoms): 40 to 80 s each on one H100.", "RPBE single points that steer the search in the DFT code, 2 runs (97 atoms): 31 to 37 s each on one H100."]}